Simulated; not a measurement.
{"formula": "SrPuO4", "space_group": "C2/m", "property": "magnetic ordering temperature, exchange couplings and magnons", "method": {"name": "r²SCAN+U (U = 1 eV on Pu) fit to collinear orders' energies, with a classical Monte Carlo", "program": "The DFT code and UppASD 6.0.2", "known_error": "Our tests had too few crystals with such spins to give its error."}, "notes": ["These values belong to the calculated collinear order, which may well not be the real one, and another order would have others.", "The couplings are from the energies of collinear orders, with the relaxed crystal held. 26 runs were made, in cells of up to 24 atoms. The k-meshes have 60 to 120 points.", "The Curie–Weiss temperature is much rougher than an ordering temperature, and can have the wrong sign where couplings compete.", "With the same couplings, quantum spins S would have mean-field and Curie–Weiss temperatures (S + 1)/S times as large as these classical ones.", "With a U the couplings and magnons may still be too strong. Classical spins order too low, which can hide that in the temperature.", "The remaining notes are on the crystal's structure and ground state.", "An order of f orbitals can distort a crystal far more here than it really does.", "r²SCAN+U can choose the wrong magnetic order, or give one to a crystal that really has none."], "caution": "Some of these results are doubtful; see the notes after them.", "structure": {"cell": {"a": 7.056, "b": 3.838, "c": 6.482, "beta": 111.06}, "sites": [["Sr", "2a", 0, 0, 0], ["Pu", "2d", 0, 0.5, 0.5], ["O", "4i", 0.1385, 0, 0.4266], ["O", "4i", 0.3854, 0, 0.1789]], "relaxed_in": "r²SCAN+U (U = 1 eV on Pu)", "starting_structure": "a calculated one from the Materials Project"}, "values": {"curie_temperature_K": null}, "ground_state": {"method": "r²SCAN+U", "program": "dft", "energy_above_hull_meV_per_atom": 69, "magnetic_order": "ferromagnetic", "kind_of_order_is_decided_in_this_method": false}, "notes_on_the_results": {"notes": ["Because of the f moments of Pu, none of the figures below is given as a value.", "They are fitted to E = −Σ J e·e over pairs of unit vectors, so a positive J favours parallel spins. There are 9 couplings, out to 7.7 Å, which take in those of longer bonds. Of the couplings, 4 are too small to tell from none, and taken as none. The fit misses the energies by 0.28 meV per spin, where those energies span 23 meV per spin. With only 7 of the couplings it misses by 0.45, so the others may be standing in for something else, and the results are rough. The spins are Pu 2.0 μB, by the orders' net moments. Spin–orbit coupling is left out, and the functional describes the f moments of Pu badly, so what follows may be far from the truth.", "The chief couplings in meV, each with the first atom's number of such neighbours: Pu–Pu +5.55 (2 at 3.84 Å), +5.02 (4 at 4.02 Å), +0.62 (4 at 6.75 Å), +0.39 (2 at 7.06 Å), +0.45 (2 at 7.68 Å).", "All of one atom's couplings add up to: Pu +35.4 meV.", "In the model this order is stable against every small turn, so no spiral, canting or other order lies lower.", "In a classical Monte Carlo (UppASD) it orders at 73 K, against 137 K in mean field. In one direction its order has next to no stiffness, since its layers or chains are hardly coupled or since couplings cancel, and a lone layer or chain of such spins never quite orders. So the Monte Carlo's figure is only an estimate: the temperature at which the order spreads across the finite sample that was simulated, or across one of its layers. Whether and where the real crystal orders would depend on its anisotropy and on quantum fluctuations, which are left out. The Curie–Weiss temperature is +137 K.", "Magnons, by UppASD's linear spin-wave theory without anisotropy: their band is 48 meV wide, and some spins twist almost freely, at least in one direction, so no stiffness is given for the long waves.", "The remaining notes are on the crystal's structure and ground state.", "The crystal's relaxation began in space group R-3m with 6 atoms in the primitive cell, and didn't keep that symmetry.", "The crystal lies 69 meV per atom above another structure of this formula, one built by analogy with a form of BaNpO₄, in space group Pbcm.", "The ground state's moments on plutonium are the spins alone, without the orbital moments that spin–orbit coupling brings. The real moments on plutonium, and their order, may be quite different, or they may vanish.", "The magnetic order is undecided, since the lowest states are too close to rank with confidence.", "The gap depends on the order: in r²SCAN+U and on the same k-points, another state, with opposed spins and no net moment, has a gap that is 0.21 eV wider."]}, "run_times": {"this_property": ["r²SCAN+U single point, 6 runs (12 atoms, 120 k-points, spin-polarised): 26 to 50 s each on 4 vCPUs (AMD EPYC), summing to 3.8 min.", "r²SCAN+U single point, 20 runs (spin-polarised): from 16 s (12 atoms, 120 k-points) to 67 s (24 atoms, 72 k-points) on 16 vCPUs (AMD EPYC), summing to 12 min.", "UppASD, classical Heisenberg Monte Carlo temperature scan with the model's ground state and spin waves (1 spin and 7 couplings per cell, supercells of some thousands of spins): 28 s on 16 vCPUs (AMD EPYC).", "Together these used 3.6 vCPU-hours."]}}